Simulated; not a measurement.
{"formula": "PuCoSb", "space_group": "F-43m", "property": "magnetic ordering temperature, exchange couplings and magnons", "method": {"name": "r²SCAN linear response, with a classical Monte Carlo", "program": "The DFT code and UppASD 6.0.2", "known_error": "On insulators it came within a fifth of the measured ordering temperature for 10 of 16 in our first test, but within a quarter for only 3 of 11 in a second, where it gave 0.5 to 5 times the measured one."}, "notes": ["The spins are turned slightly, with all the electrons free to relax, and the energy is mapped on E = −Σ J e·e over pairs of unit vectors, so a positive J favours parallel spins.", "The response is on a k-mesh of 432 points, with 42 empty bands and a smearing of 0.05 eV.", "The Curie–Weiss temperature is much rougher than an ordering temperature, and can have the wrong sign where couplings compete.", "The remaining notes are on the crystal's structure and ground state.", "r²SCAN puts the magnetic metals Cr, Fe and Co too low in energy beside many of their compounds, so one that has been made can seem unstable, most of all where that element is among its competing phases.", "A partly filled 5f shell has several states in r²SCAN, and a calculation can end in one that is up to 0.1 eV per atom above the lowest, with another gap and another ranking of the magnetic orders.", "The ground state's two gaps alone don't show whether spin–orbit coupling has inverted the bands.", "r²SCAN's large moments can open a gap in a chalcogenide or pnictide of Fe, Co or Ni that is really a metal, as FeSe is, though a real gap may also be over twice as wide.", "r²SCAN can choose the wrong magnetic order, or give one to a crystal that really has none."], "caution": "The crystal's structure or ground state is in some doubt; see the notes after the results.", "values": {"curie_temperature_K": null}, "structure": {"cell": {"a": 6.392}, "sites": [["Pu", "4a", 0, 0, 0], ["Co", "4c", 0.25, 0.25, 0.25], ["Sb", "4b", 0.5, 0.5, 0.5]], "relaxed_in": "r²SCAN", "starting_structure": "a calculated one from the Alexandria database"}, "ground_state": {"method": "r²SCAN", "program": "dft", "energy_above_hull_meV_per_atom": 126, "magnetic_order": "ferrimagnetic"}, "notes_on_the_results": {"notes": ["Because of the f moments of Pu, none of the figures below is given as a value.", "In this calculation it is an insulator, with a gap of 0.13 eV. That is judged on a k-mesh, between whose points so narrow a gap may close. Its spins are Pu 5.06 and Co 1.06 μB, with what they induce around them. The moment on Sb (0.10 μB) counts as induced, and not as a spin. Spin–orbit coupling is left out, and the functional describes the f moments of Pu badly, so what follows may be far from the truth.", "The chief couplings in meV, each with the first atom's number of such neighbours and how their spins lie: Pu–Co −72.2 (4 at 2.77 Å, opposed), −1.6 (12 at 5.30 Å, opposed), +0.8 (12 at 6.97 Å, opposed); Pu–Pu −1.8 (12 at 4.52 Å, parallel); Co–Co −1.8 (12 at 4.52 Å, parallel).", "All of one atom's couplings add up to: Pu +278, Co +286 meV. In such a sum each counts as positive where it favours this order. The model fades them out between 7 and 14 Å, and each sum is of the faded ones, though the chief couplings are given whole. In the model, parallel spins lie 299 meV per spin above this order, with the structure held.", "In the model this order is stable against every small turn, so no spiral, canting or other order lies lower.", "In a classical Monte Carlo (UppASD) it orders at 688 K, against 1090 K in mean field. The Curie–Weiss temperature is −544 K for these classical spins. In a ferrimagnet the Curie–Weiss temperature describes only the susceptibility far above the transition, and says little about the transition itself.", "Magnons, by UppASD's linear spin-wave theory without anisotropy: their band is 539 meV wide, and the stiffness D of ħω = Dq² is 343 meV Å². That is an exchange stiffness A of 8.4 pJ/m. The highest magnons lie above this calculation's gap of about 0.13 eV, though the theory assumes that they lie far below the electrons' own excitations. So their bandwidth may be far too high.", "With the same couplings, quantum spins that all had one S would have mean-field and Curie–Weiss temperatures (S + 1)/S times as large as these classical ones. But the model's moments differ in size, and if the real spins do too, no such factor holds.", "The remaining notes are on the crystal's structure and ground state.", "The ground state's moments on plutonium are the spins alone, without the orbital moments that spin–orbit coupling brings. The real moments on plutonium, and their order, may be quite different, or they may vanish."]}, "run_times": {"this_property": ["r²SCAN single point (3 atoms, 6×6×6 k-mesh, spin-polarised, light settings): 8 s on 4 vCPUs (Intel Xeon).", "r²SCAN single point with exchange couplings (3 atoms, 432 k-points, spin-polarised): 67 s on 16 vCPUs (Intel Xeon).", "UppASD, classical Heisenberg Monte Carlo temperature scan with the model's ground state and spin waves (2 spins and 356 couplings per cell, supercells of some thousands of spins): 31 s on 16 vCPUs (AMD EPYC).", "Together these used 27 vCPU-minutes."]}}